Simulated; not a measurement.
{"formula": "ZrPtIn5", "space_group": "P4/mmm", "property": "Bader charges", "method": {"name": "r²SCAN, with Bader's analysis of the density", "program": "our DFT code", "known_error": "In our tests on over 100 crystals, our DFT code's and VASP's mean charges of an element differed by 0.01 e in the median, and by about 0.3 e at most, in perchlorates, where our DFT code's match a calculation with all the electrons."}, "notes": ["Sites are numbered by element in the order of the structure's list, and are given only where an element's atoms differ by 0.05 e or more.", "A Bader charge is not an oxidation state: in a salt it's usually smaller, and in an alloy it also counts how the atoms share the space.", "Our own script averages the atoms' charges, and gives any maximum of the density on a bond between two like atoms of a non-metal or metalloid to those atoms.", "Electrons between the atoms, as in an electride, count as an atom's unless the density has a maximum there.", "The values leave out spin–orbit coupling."], "values": {"mean_charges_e": {"Zr": 1.2, "Pt": -1.3, "In": 0.02}, "charges_of_unlike_sites_e": {"In1": -0.35, "In2": 0.11}, "mean_basin_volumes_Å3": {"Zr": 17.6, "Pt": 24.3, "In": 22.7}}, "structure": {"cell": {"a": 4.638, "c": 7.227}, "sites": [["Zr", "1a", 0, 0, 0], ["Pt", "1b", 0, 0, 0.5], ["In", "1c", 0.5, 0.5, 0], ["In", "4i", 0, 0.5, 0.2896]], "relaxed_in": "r²SCAN", "starting_structure": "a calculated one from the Alexandria database"}, "ground_state": {"method": "r²SCAN", "program": "our DFT code", "energy_above_hull_meV_per_atom": 85, "magnetic_order": "none"}, "run_times": {"this_property": ["Our DFT code, r²SCAN single point with Bader charges (7 atoms, 576 k-points): 12 s on 4 vCPUs (AMD EPYC)."]}}